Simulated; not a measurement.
{"material": "amorphous Hf₄₈Si₂₅Zr₁₇Al₁₀ oxide", "nominal_atomic_percent": {"Al": 3.39, "Hf": 16.27, "O": 66.1, "Si": 8.47, "Zr": 5.76}, "how_its_cells_were_made": "The learned potential PET-MAD-S 1.6 cooled 6 melts of about 100 atoms (starting temperature 4200 to 4500 K) at 92 to 99 K/ps, with its pressure corrected to DFT's, to 45% of their starting temperature, and then to 300 K in a few ps. VASP, in r²SCAN+rVV10 without spin, then relaxed each glass's atoms and volume at 0 K. Springs kept the hot anions from pairing. So fast a quench leaves more disorder than a real glass has, and the composition may really crystallise or unmix.", "cell": "Number 1 of 6. One cell's values scatter about the glass's.", "atoms_in_the_cell": {"Al": 4, "Hf": 16, "O": 66, "Si": 8, "Zr": 6}, "structure": {"method": "A learned potential's quench, last relaxed in r²SCAN+rVV10 by our DFT code.", "cubic_cell_side_angstrom": 10.84, "positions_angstrom": {"Al": [[3.46, 0.05, 5.56], [6.04, 6.16, 7.48], [2.68, 9.07, 7.1], [7.77, 5.79, 9.7]], "Hf": [[5.12, 4.4, 4.54], [2.14, 0.92, 2.69], [9.24, 3.09, 10.07], [5.44, 9.62, 8.03], [6.8, 1.0, 5.19], [7.91, 9.33, 3.13], [3.87, 6.27, 10.12], [7.15, 8.53, 10.79], [7.91, 2.65, 2.74], [9.34, 7.26, 5.33], [9.65, 3.14, 6.0], [10.83, 10.56, 5.35], [10.28, 0.4, 0.62], [2.17, 3.01, 0.1], [1.06, 4.46, 8.32], [5.01, 10.27, 2.53]], "O": [[4.79, 2.89, 8.37], [1.92, 7.83, 2.54], [8.73, 7.24, 10.06], [1.77, 2.52, 3.74], [9.41, 9.73, 1.67], [4.22, 9.36, 6.12], [5.91, 0.59, 9.15], [5.94, 3.81, 2.25], [3.38, 10.47, 1.42], [0.45, 3.21, 10.01], [7.49, 7.83, 4.55], [2.82, 7.88, 10.43], [0.13, 6.01, 9.28], [7.45, 5.46, 8.09], [1.32, 5.25, 6.47], [3.58, 2.39, 1.72], [4.6, 6.1, 8.39], [5.83, 5.8, 5.79], [8.98, 2.12, 1.13], [6.25, 10.04, 4.22], [1.73, 4.25, 1.56], [7.71, 2.6, 8.97], [3.24, 4.7, 3.56], [9.78, 6.69, 3.27], [3.74, 0.39, 3.91], [3.41, 9.88, 8.45], [1.85, 10.29, 6.09], [7.5, 7.62, 1.86], [3.16, 6.88, 5.01], [6.71, 10.7, 6.84], [2.66, 4.67, 9.83], [8.96, 7.79, 7.17], [0.94, 10.13, 10.83], [1.0, 1.58, 1.17], [5.96, 1.36, 2.32], [3.42, 1.34, 10.05], [0.54, 7.57, 5.3], [9.6, 9.17, 4.32], [2.14, 7.51, 7.35], [9.47, 3.22, 3.89], [4.04, 3.79, 6.0], [2.22, 2.87, 7.71], [8.2, 0.78, 3.76], [4.44, 5.96, 1.21], [4.58, 8.43, 3.21], [6.07, 7.94, 7.1], [7.99, 9.54, 9.03], [9.27, 5.22, 5.27], [8.25, 4.63, 0.04], [6.37, 6.54, 10.58], [0.49, 4.85, 3.67], [10.08, 3.65, 7.86], [5.54, 2.66, 10.83], [8.24, 4.79, 2.7], [10.79, 1.6, 5.65], [0.8, 10.47, 3.41], [5.43, 8.87, 9.9], [10.56, 8.65, 9.06], [6.47, 2.87, 4.57], [4.17, 1.28, 6.5], [8.18, 1.89, 6.43], [6.65, 9.87, 1.43], [5.54, 6.17, 3.47], [9.65, 10.32, 7.15], [9.53, 0.93, 9.71], [10.83, 7.52, 0.69]], "Si": [[4.92, 1.82, 9.57], [9.66, 4.98, 3.62], [1.81, 6.72, 5.97], [1.79, 4.02, 3.15], [3.71, 2.73, 7.15], [10.4, 7.3, 10.01], [5.16, 2.54, 1.56], [9.31, 9.03, 8.1]], "Zr": [[6.62, 5.81, 1.71], [3.46, 6.72, 2.86], [2.79, 9.84, 10.42], [0.05, 8.25, 2.51], [7.95, 0.84, 8.28], [5.53, 7.77, 5.05]]}}, "density": {"method": "The volume that VASP's r²SCAN+rVV10 gave after the learned potential's quench.", "known_error": "It was 4% from the measured density (root mean square) in 45 oxide glasses and dense films.", "g_per_cm3": 6.25}, "thermal_conductivity": {"method": "Calculated by the harmonic theory of Allen and Feldman, in r²SCAN+rVV10 without spin, by our plane-wave PAW DFT code. That relaxed the cell's atoms again at its volume, to 0.003 eV/Å, and found its force constants by perturbation theory, at 500 eV and Γ. They were interpolated to 4×4×4 wavevectors, with the long-ranged forces of the Born charges. A mode's diffusivity sums its couplings to the others by the heat flux, and we gave that sum's delta function a Gaussian's standard deviation of 1.2 meV, which is four spacings of the lower half of the modes. The modes have Bose–Einstein statistics, and the structure is frozen at every temperature. Anharmonicity, the long free paths of sound waves, any electrons' heat and a film's interfaces are left out.", "known_error": "It usually reads low, and it failed its check on films. For about 55 bulk oxide glasses at room temperature, it gave a median 0.8 of the measured value, and 0.65 to 1.1 for eight in ten. About a quarter of those were measured as diffusivities, which we multiplied by our own heat capacities. For 19 oxide and nitride films the median was 0.8 too, but that range was 0.5 to 1.6, and it predicted the changes between one laboratory's films no better than assuming none. In–Zn and In–Ga–Zn oxides read 0.45 to 0.75, and no oxide of Hf or Zr could be checked. Other temperatures are nearly unchecked, and the cold values can be much lower still, as Si₃N₄'s was at 100 K.", "cautions": ["Some of these results are doubtful; see the notes after them."], "at_300_k_w_per_m_k": 0.77, "along_x_y_and_z_at_300_k_w_per_m_k": [0.74, 0.765, 0.807], "by_temperature_w_per_m_k": {"100 K": 0.405, "150 K": 0.543, "200 K": 0.643, "250 K": 0.716, "300 K": 0.77, "400 K": 0.841, "500 K": 0.883, "600 K": 0.908}, "notes_on_the_results": {"cautions": ["In this cell, some interpolated modes away from Γ are imaginary, and are left out."]}}, "dielectric_response": {"method": "Perturbation theory in r²SCAN+rVV10 by our DFT code, on a shifted 2×2×2 mesh, with the ions' part from the harmonic modes at Γ. One soft mode can dominate that part in a cell.", "known_error": "These weren't themselves checked against measurements. In 356 oxide cells both constants were a median 2% above those of a method in VASP, whose static constant erred by about 25% against measured oxides. That one was 1.6 to 1.8 times too high for five of nine films with much La or Zr, and only 0.4 to 0.6 of the four highest measured constants, those of Nb₂O₅, SrTa₂O₆, LaLuO₃ and a bismuth borate.", "electronic_dielectric_constant": 3.68, "static_dielectric_constant": 14.3, "mean_born_charges_e": {"Al": 2.76, "Hf": 4.85, "O": -2.23, "Si": 3.56, "Zr": 4.97}}, "run_times": ["r²SCAN+rVV10 relaxation, perturbation theory with a field and Allen–Feldman sums in our DFT code (100 atoms): 676 s on 16 vCPUs (AMD EPYC)."]}